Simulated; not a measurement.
{"formula": "GdRu2", "space_group": "P6_3/mmc", "property": "relaxed structure and ground state", "method": {"name": "PBEsol", "program": "VASP 6.6.1", "in_general": "The crystal is relaxed with density functional theory in VASP, a plane-wave PAW code, using PBEsol, a GGA functional, with spin. DFT starts from a learned potential's guess (PET-MAD or PET-OMat) where that lies near the starting structure, and from the starting structure too where the guess goes far. A few collinear magnetic orders are tried wherever a moment survives, and the relaxation keeps the starting symmetry unless such an order lowers it. All this is at 0 K, for perfectly ordered crystals, without zero-point energy, spin–orbit coupling, a Hubbard U or long-range dispersion forces. VASP gives the energies, forces and stresses, and our own optimiser moves the atoms and the cell, with the stress corrected for the finite cutoff."}, "values": {"volume_Å3_per_atom": 17.34, "density_g_per_cm3": 11.47, "formation_energy_eV_per_atom": -0.23, "band_gap_eV": 0.0, "magnetic_order": "ferromagnetic", "net_spin_moment_μB_per_formula_unit": 6.83, "largest_atomic_spin_moment_μB": 6.97}, "structure": {"cell": {"a": 5.203, "c": 8.876}, "sites": [["Gd", "4f", "1/3", "2/3", 0.0671], ["Ru", "2a", 0, 0, 0], ["Ru", "6h", 0.83, 0.66, 0.25]], "relaxed_in": "PBEsol", "starting_structure": "a calculated one from the Open Quantum Materials Database", "before_relaxation": {"space_group": "P6_3/mmc", "cell": {"a": 5.271, "c": 8.945}, "sites": [["Gd", "4f", "1/3", "2/3", 0.0667], ["Ru", "2a", 0, 0, 0], ["Ru", "6h", 0.8298, 0.6596, 0.25]]}}, "notes_on_the_results": {"notes": ["Relaxed GdRu₂: space group P6_3/mmc, 12 atoms in the primitive cell, 17.34 Å³ per atom, 11.47 g/cm³", "Neighbours: Gd has 12 Ru (3 at 3.06, 6 at 3.07 and 3 at 3.18 Å) and 4 Gd (3 at 3.23 and 1 at 3.25 Å). Ru1 has 6 Ru at 2.70 Å and 6 Gd at 3.06 Å [icosahedron]. Ru2 has 6 Ru (2 at 2.55, 2 at 2.65 and 2 at 2.70 Å) and 6 Gd (4 at 3.07 and 2 at 3.18 Å) [icosahedron].", "Formation energy: −0.230 eV per atom, from hcp Gd (space group P6_3/mmc, antiferromagnetic in PBEsol, unlike the real metal) and hcp Ru (space group P6_3/mmc).", "Magnetism: ferromagnetic, with a net moment of 6.83 μB per formula unit (μ₀M = 1.530 T). The moments within atomic spheres, whose radii are about 0.4 of each atom's shortest bond and so grow with it, are Gd 6.97, Ru1 −0.11, Ru2 −0.14 μB.", "This is the lowest state found from nine collinear starts. On the structure relaxed from parallel spins, rougher runs with fewer k-points give the states these energies in meV per Gd, by the share of Gd–Gd pairs that are opposed: parallel, 0; 3/4 at 3.23 Å and none at 5.21 Å, +5.2; 3/4 at 3.23 Å and 2/3 at 5.21 Å, +8.4; half at 3.23 Å and 2/3 at 5.21 Å, +8.8; all at 3.23 Å and none at 5.21 Å, +12.9. With each relaxed and with the full k-points, the best other state lies 6.8 meV per Gd higher. The list leaves out further states, from +8.9 up.", "Band gap (PBEsol): none, so it is a metal. The density of states at the Fermi level, averaged over about 0.1 eV, is 1.09 per eV per atom. Its spin polarisation is 8%, in favour of the majority spin."]}, "run_times": {"this_calculation": ["VASP, PBEsol single point, 8 runs (12 atoms, spin-polarised): from 2.0 min (32 k-points, light settings) to 33 min (320 k-points) on 16 vCPUs, summing to 63 min.", "VASP, PBEsol single point, 5 runs (spin-polarised, light settings): from 8.1 min (24 atoms, 72 k-points) to 1.7 h (48 atoms, 48 k-points) on 32 vCPUs, summing to 2.5 h.", "The learned potential PET-OMat, finite-difference Hessian to precondition DFT's relaxation, 3 runs (12 atoms): 8 to 18 s each on 4 vCPUs, summing to 35 s.", "VASP, PBEsol relaxation, 3 runs (12 atoms, spin-polarised): from 16 min to 20 min (both of those: 320 k-points, 3 steps) on 16 vCPUs (AMD EPYC), summing to 54 min.", "VASP, PBEsol single point with band energies (12 atoms, 320 k-points, bands at 64 k-points, spin-polarised): 10 min on 16 vCPUs (AMD EPYC).", "Together these used 113 vCPU-hours."]}}